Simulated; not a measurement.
{"formula": "KAsO3", "space_group": "P-1", "property": "effective masses", "method": {"name": "r²SCAN without spin–orbit coupling or phonons, as the bare bands' conductivity masses, averaged over each edge's carriers at 300 K", "program": "The DFT code and BoltzTraP2 26.3.1", "known_error": "We have no test on bands as narrow as its holes', whose masses depend strongly on the functional, and whose real carriers often hop as small polarons, while in our tests the electrons' masses of 12 semiconductors were 8% off HSE06's."}, "notes": ["A carrier's mass is the harmonic mean over directions.", "The distance to the next band is the least at one k-point, among the states within 0.1 eV of the edge.", "Values are capped at 50 mₑ. A heavier mass is only rough, and the interpolation's noise can make it far too light.", "The remaining notes are on the crystal's structure and ground state.", "The gap in r²SCAN is typically 20 to 30% too narrow, by our tests."], "structure": {"cell": {"a": 7.573, "b": 7.58, "c": 10.319, "alpha": 85.38, "beta": 68.82, "gamma": 73.02}, "sites": [["K", "2i", 0.0897, 0.3977, 0.1609], ["K", "2i", 0.2451, 0.2617, 0.4985], ["K", "2i", 0.2703, 0.949, 0.837], ["As", "2i", 0.1687, 0.8604, 0.2059], ["As", "2i", 0.2698, 0.7631, 0.4765], ["As", "2i", 0.4751, 0.4794, 0.7983], ["O", "2i", 0.0013, 0.7493, 0.2433], ["O", "2i", 0.1143, 0.6407, 0.5442], ["O", "2i", 0.1445, 0.0416, 0.1091], ["O", "2i", 0.1922, 0.9268, 0.3588], ["O", "2i", 0.2409, 0.5401, 0.8941], ["O", "2i", 0.3327, 0.8797, 0.5708], ["O", "2i", 0.4099, 0.7139, 0.122], ["O", "2i", 0.403, 0.3653, 0.2376], ["O", "2i", 0.4987, 0.6267, 0.3581]], "relaxed_in": "r²SCAN", "starting_structure": "a measured one from the Crystallography Open Database"}, "values": {"electron_mass_mₑ": 0.64, "electron_masses_by_direction_mₑ": {"at 26° from [1−10]": 0.6, "at 12° from c": 0.61, "at 18° from [110]": 0.73}, "electron_density_of_states_mass_mₑ": 0.63, "effective_density_of_conduction_states_at_300_K_per_cm3": 1.2e+19, "conduction_bottom_at": "Γ", "distance_to_the_next_conduction_band_eV": 0.96, "hole_mass_mₑ": 17, "hole_masses_by_direction_mₑ": {"along [110]": 7.1, "at 4° from [1−10]": 43, "at 4° from the normal to the ab plane": "over 50"}, "hole_density_of_states_mass_mₑ": 16, "effective_density_of_valence_states_at_300_K_per_cm3": 1.6e+21, "valence_top_at": "Γ", "distance_to_the_next_valence_band_eV": 0.0}, "ground_state": {"method": "r²SCAN", "program": "dft", "energy_above_hull_meV_per_atom": 0, "magnetic_order": "none"}, "notes_on_the_results": {"notes": ["Holes, whose edge lies at Γ: 7.14 mₑ along [110], 43.3 at 4° from [1−10] and 110 at 4° from the normal to the ab plane, with a harmonic mean of 17.4. Their density-of-states mass, with all bands and valleys, is 16.1 mₑ. At the edge's own wavevector, the next band lies 0.05 eV lower. Among the states within 0.1 eV of the edge, that vertical distance falls to zero."]}, "run_times": {"this_property": ["r²SCAN single point with band energies, 6 runs (30 atoms, 18 k-points): from 7 s (bands at 1 k-point) to 64 s (bands at 320 k-points) on 16 vCPUs (AMD EPYC), summing to 3.9 min.", "BoltzTraP2, band interpolation and Boltzmann transport (30 atoms, 13 bands, 570 irreducible k-points): 8 s on 4 vCPUs (AMD EPYC).", "Together these used 62 vCPU-minutes."]}}